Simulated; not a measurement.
{"material": "amorphous SiO₂/largely crystalline HfO₂ with an oxide layer of Pa, at 3.6×10¹⁴ cations/cm²", "family": "thinner and thicker dipole layers between amorphous silica and largely crystalline hafnia", "design": {"dopant": "Pa", "codopant": null, "share": 50, "cations": 4}, "added_cations_1e14_per_cm2": {"Pa": 3.63}, "method": "Learned potentials made this structure. NEP89 quenched the two films, and PET-MAD relaxed them, and then, with every mass set to 25 u, melted the middle of the stack at 5000 K, held it at 3200 K for 4.5 ps, cooled it to 1400 K in 9 ps and then to 100 K, and relaxed it. r²SCAN at 500 eV (PAW, Γ point, dipole correction) then relaxed it for up to 12 steps, towards 0.12 eV/Å. Atoms tagged 0 stayed where the potentials put them, and those tagged 2 moved as one body. The undoped stacks' and crystalline oxides' values were calculated beforehand in the DFT code, with the same PAW files. A threshold shift is the vacuum step of a blank, which is the same stack with a layer of HfO₂, less this stack's. The blank's layer has as many cations as this one. What HSE06 adds to the blank is taken from a blank with eight. No cell was tested for whether bonds still join the silica to the hafnia.", "check_against_measurements": "At this dose the method failed its check. With La, Al and Y, mean shifts from the blank were 0.165 V off, where predicting no shift gives 0.166, though the three came out in the measured order. From the stack with no layer, which wasn't the check's zero, they were 0.05 V off. The measured values were interpolated or scaled from other doses, and the other elements and quantities are unchecked at this one. No measured shift was compared for Pa.", "limits": "There is no silicon channel, gate metal or fixed charge, and the layer was put at the interface by hand. The potentials have no explicit long-range electrostatics. PET-MAD's energies favour large dipoles more than r²SCAN's do, so it probably exaggerates differences between layers. The slab's free faces can set its gap. The melt's height is fixed by an assumed volume for each oxide, which the added thickness mostly repeats.", "note": "This is one small glass. Its step scatters from glass to glass by 0.6 to 1.2 V, depending on the layer, so only the mean of many is a prediction. A state's shares are as the DFT code divides it among the atoms, and another division would give other shares.", "zero_of_the_shifts": "The blank only adds HfO₂ to HfO₂, which should shift nothing, yet its vacuum step lies 0.21 ± 0.05 V from that of the stack with no layer, for an unknown cause. So the zero of these shifts is unsure by about that much, and those from the blank were mostly more negative than the measured ones.", "threshold_shift_of_all_cells_V": {"mean": -0.233, "standard_error": 0.067, "cells": 126, "mean_from_the_stack_with_no_layer": -0.027}, "r2SCAN": {"vacuum_step_hafnia_less_silica_eV": -1.903, "slab_gap_eV": 2.911, "highest_filled_state_shares": {"O": 0.94, "Si": 0.02, "Hf": 0.01, "Pa": 0.03}, "lowest_empty_state_shares": {"O": 0.08, "Si": 0.0, "Hf": 0.0, "Pa": 0.92}, "threshold_shift_V": 0.393, "largest_force_left_eV_per_angstrom": 0.115, "dopants": {"Pa": {"effective_coordination_number": 5.21, "oxygen_bond_angstrom": 2.183, "share_of_its_oxygens_on_Si": 0.33, "share_of_its_oxygens_on_Hf": 0.56}}, "Si_O_Si_bridges": 42, "oxygens_on_one_Si": 12, "O_O_bonds": 0}, "structure_from_the_learned_potentials": {"cell_angstrom": [10.5, 10.5, 28.0], "elements": "O O O O O O Si O Si Si Si O O O O O Si Si Si O O O O O O Si Si Si O O O Si O O O O Si O O O O Si O O O O Si Si O O Si Si O O Si O O O O O Si Si Si Si O O O Si O O O Si O O Hf O O Hf O Hf O O O Hf O Hf O O O O Hf O Hf Hf Hf Hf O O O O O O Hf O O O Hf O Hf O O O O Hf O O Hf Hf O O O Hf O O Hf O Hf O O O Hf Hf O O O Hf Hf O O O O Hf O O O O O O Pa O Pa O Pa O O O O Pa", "tags": "10111001101101000101001001100010000101111001000010001111001111100101010121112212222122111221211121121122211112112222121221122112211122122111222111111111111111", "positions_angstrom": [[8.073, 2.646, 9.669], [5.072, 6.774, 6.335], [3.563, 4.946, 10.755], [8.147, 4.501, 11.374], [1.638, 8.428, 11.713], [7.881, 7.636, 5.998], [1.552, 8.604, 6.34], [5.908, 9.167, 10.44], [4.436, 5.511, 9.511], [4.148, 9.952, 6.173], [6.957, 10.243, 11.052], [4.644, 7.105, 9.699], [2.979, 3.093, 6.242], [5.792, 4.973, 12.228], [3.766, 5.393, 8.065], [9.77, 1.144, 8.43], [4.413, 2.364, 6.474], [7.479, 6.708, 15.668], [8.202, 1.289, 8.833], [3.572, 4.768, 13.467], [1.189, 4.68, 7.824], [5.832, 3.13, 6.166], [4.382, 0.388, 12.945], [2.469, 7.542, 7.205], [9.342, 5.638, 5.277], [0.82, 7.018, 11.463], [4.559, 1.208, 11.56], [9.357, 4.074, 5.723], [6.7, 7.83, 8.189], [0.802, 9.751, 7.204], [0.939, 6.565, 9.893], [0.252, 5.694, 8.685], [4.373, 0.968, 5.625], [9.897, 6.681, 7.684], [2.63, 5.498, 5.742], [5.911, 4.793, 9.655], [3.447, 0.871, 8.627], [7.593, 9.645, 12.397], [0.845, 9.86, 9.755], [4.221, 2.747, 11.924], [7.082, 6.84, 10.666], [7.42, 2.819, 6.446], [1.883, 1.278, 8.444], [6.069, 1.568, 19.005], [0.444, 3.66, 5.635], [4.423, 2.023, 8.062], [1.805, 4.212, 6.367], [0.62, 0.262, 8.443], [6.084, 7.23, 16.334], [3.784, 10.035, 7.765], [9.432, 7.019, 6.144], [6.34, 7.835, 6.612], [6.158, 1.127, 11.281], [9.752, 4.704, 9.442], [6.119, 7.767, 9.718], [1.399, 5.878, 12.46], [8.34, 2.939, 5.037], [7.462, 1.465, 7.379], [1.298, 3.409, 13.493], [3.782, 0.71, 10.212], [4.309, 4.329, 12.078], [6.804, 5.265, 10.972], [1.934, 4.879, 13.599], [3.541, 6.37, 6.79], [8.438, 3.956, 7.121], [7.896, 0.005, 9.74], [2.795, 9.296, 5.468], [9.135, 3.607, 10.426], [5.598, 9.187, 6.048], [1.802, 0.649, 12.065], [0.24, 7.899, 5.601], [1.049, 9.903, 11.344], [7.522, 3.107, 20.944], [0.545, 7.642, 16.301], [2.353, 6.603, 18.843], [0.63, 2.519, 18.064], [7.522, 10.108, 20.945], [3.684, 1.354, 21.442], [6.79, 0.998, 14.745], [1.018, 6.603, 22.537], [7.566, 1.356, 22.902], [10.05, 6.605, 21.143], [10.049, 3.104, 21.145], [7.234, 3.15, 18.88], [2.313, 4.853, 22.913], [1.019, 3.103, 22.537], [9.824, 7.366, 11.984], [0.927, 8.219, 18.974], [3.432, 3.572, 17.094], [7.566, 4.855, 22.9], [6.273, 3.102, 22.531], [0.57, 10.271, 17.427], [8.936, 4.854, 21.429], [2.341, 3.163, 18.729], [4.72, 8.465, 17.281], [6.991, 10.329, 18.739], [10.372, 1.353, 22.957], [8.622, 2.431, 13.122], [8.498, 10.069, 17.385], [5.126, 1.352, 22.963], [8.67, 1.394, 19.263], [6.193, 8.327, 18.781], [1.019, 10.102, 22.537], [10.372, 4.854, 22.959], [2.272, 6.607, 20.956], [8.488, 4.88, 19.338], [0.224, 5.644, 16.282], [8.04, 2.692, 17.108], [1.961, 9.495, 15.428], [10.048, 10.103, 21.146], [10.038, 10.23, 11.927], [1.05, 5.283, 18.04], [4.797, 10.103, 21.15], [6.272, 6.602, 22.53], [2.313, 1.356, 22.914], [5.125, 8.352, 22.962], [9.182, 8.754, 13.209], [8.936, 1.354, 21.43], [3.024, 1.32, 19.231], [2.271, 3.108, 20.954], [7.523, 6.607, 20.944], [7.396, 6.55, 18.832], [6.173, 4.857, 18.132], [2.314, 8.356, 22.911], [3.685, 8.353, 21.44], [8.749, 8.104, 19.292], [9.872, 8.557, 17.673], [5.126, 4.853, 22.962], [7.565, 8.355, 22.899], [8.217, 7.609, 14.587], [2.08, 9.981, 18.892], [9.709, 1.385, 17.346], [10.371, 8.352, 22.959], [4.797, 3.103, 21.15], [8.55, 6.727, 17.018], [6.273, 10.102, 22.532], [8.936, 8.353, 21.429], [5.414, 3.096, 15.397], [2.945, 9.515, 17.226], [3.511, 8.399, 19.305], [4.797, 6.602, 21.148], [3.684, 4.853, 21.441], [2.271, 10.109, 20.955], [3.322, 4.894, 19.407], [9.434, 4.479, 15.363], [3.669, 6.592, 17.256], [10.282, 2.755, 11.165], [6.912, 5.236, 15.249], [4.798, 4.841, 16.27], [9.751, 1.66, 15.354], [0.145, 1.706, 13.029], [0.248, 9.533, 14.321], [4.821, 0.625, 15.007], [1.773, 5.433, 15.105], [3.954, 8.975, 15.14], [5.642, 10.257, 17.062], [2.648, 0.798, 15.155], [7.908, 2.973, 14.946]]}, "structure_after_r2SCAN": {"cell_angstrom": [10.5, 10.5, 28.0], "elements": "O O O O O O Si O Si Si Si O O O O O Si Si Si O O O O O O Si Si Si O O O Si O O O O Si O O O O Si O O O O Si Si O O Si Si O O Si O O O O O Si Si Si Si O O O Si O O O Si O O Hf O O Hf O Hf O O O Hf O Hf O O O O Hf O Hf Hf Hf Hf O O O O O O Hf O O O Hf O Hf O O O O Hf O O Hf Hf O O O Hf O O Hf O Hf O O O Hf Hf O O O Hf Hf O O O O Hf O O O O O O Pa O Pa O Pa O O O O Pa", "tags": "10111001101101000101001001100010000101111001000010001111001111100101010121112212222122111221211121121122211112112222121221122112211122122111222111111111111111", "positions_angstrom": [[8.042, 2.657, 9.653], [5.072, 6.774, 6.335], [3.472, 4.943, 10.732], [8.051, 4.554, 11.355], [1.409, 8.387, 11.798], [7.881, 7.636, 5.998], [1.552, 8.604, 6.34], [5.743, 9.246, 10.285], [4.375, 5.53, 9.517], [4.148, 9.952, 6.173], [6.782, 10.286, 10.954], [4.559, 7.123, 9.685], [2.979, 3.093, 6.242], [5.661, 4.994, 12.244], [3.766, 5.393, 8.065], [9.77, 1.144, 8.43], [4.413, 2.364, 6.474], [6.902, 6.656, 15.472], [8.202, 1.289, 8.833], [3.328, 4.79, 13.432], [1.189, 4.68, 7.824], [5.832, 3.13, 6.166], [4.156, 0.349, 12.868], [2.469, 7.542, 7.205], [9.342, 5.638, 5.277], [0.627, 6.981, 11.433], [4.433, 1.24, 11.55], [9.357, 4.074, 5.723], [6.7, 7.83, 8.189], [0.802, 9.751, 7.204], [0.883, 6.633, 9.861], [0.252, 5.694, 8.685], [4.373, 0.968, 5.625], [9.897, 6.681, 7.684], [2.63, 5.498, 5.742], [5.849, 4.826, 9.678], [3.447, 0.871, 8.627], [7.311, 9.631, 12.313], [0.81, 9.825, 9.737], [4.136, 2.768, 11.998], [6.945, 6.909, 10.718], [7.42, 2.819, 6.446], [1.883, 1.278, 8.444], [5.367, 1.538, 18.731], [0.444, 3.66, 5.635], [4.423, 2.023, 8.062], [1.805, 4.212, 6.367], [0.62, 0.262, 8.443], [5.513, 7.2, 16.158], [3.784, 10.035, 7.765], [9.432, 7.019, 6.144], [6.34, 7.835, 6.612], [6.019, 1.179, 11.231], [9.776, 4.694, 9.484], [6.026, 7.8, 9.682], [1.164, 5.734, 12.312], [8.34, 2.939, 5.037], [7.462, 1.465, 7.379], [1.092, 3.295, 13.5], [3.661, 0.744, 10.224], [4.169, 4.36, 12.082], [6.702, 5.32, 10.998], [1.658, 4.786, 13.502], [3.541, 6.37, 6.79], [8.438, 3.956, 7.121], [7.816, 0.025, 9.726], [2.795, 9.296, 5.468], [9.062, 3.634, 10.445], [5.598, 9.187, 6.048], [1.503, 0.594, 12.108], [0.24, 7.899, 5.601], [0.823, 9.847, 11.334], [6.705, 3.065, 20.753], [-0.077, 7.692, 16.002], [1.651, 6.561, 18.642], [-0.075, 2.483, 17.99], [6.705, 10.066, 20.753], [2.867, 1.311, 21.25], [6.289, 1.075, 14.647], [0.201, 6.56, 22.345], [6.749, 1.313, 22.71], [9.233, 6.562, 20.951], [9.232, 3.062, 20.953], [6.544, 3.115, 18.652], [1.496, 4.811, 22.721], [0.202, 3.06, 22.346], [9.622, 7.283, 11.96], [0.214, 8.156, 18.736], [2.782, 3.522, 16.921], [6.748, 4.812, 22.708], [5.456, 3.06, 22.34], [-0.105, 10.249, 17.281], [8.119, 4.811, 21.237], [1.668, 3.093, 18.545], [4.072, 8.384, 17.072], [6.307, 10.297, 18.546], [9.555, 1.31, 22.766], [8.301, 2.291, 13.008], [7.836, 10.039, 17.202], [4.309, 1.31, 22.771], [7.922, 1.359, 19.072], [5.47, 8.292, 18.598], [0.202, 10.06, 22.346], [9.555, 4.812, 22.767], [1.455, 6.564, 20.764], [7.73, 4.85, 19.155], [-0.304, 5.692, 15.947], [7.446, 2.727, 16.888], [1.431, 9.487, 15.263], [9.231, 10.06, 20.954], [9.777, 10.129, 11.803], [0.356, 5.306, 17.74], [3.98, 10.06, 20.958], [5.456, 6.559, 22.339], [1.496, 1.314, 22.722], [4.308, 8.309, 22.771], [8.825, 8.688, 13.093], [8.119, 1.311, 21.238], [2.333, 1.262, 19.054], [1.454, 3.065, 20.762], [6.706, 6.564, 20.752], [6.695, 6.529, 18.614], [5.46, 4.806, 17.916], [1.496, 8.313, 22.719], [2.868, 8.31, 21.248], [8.018, 8.077, 19.078], [9.187, 8.506, 17.454], [4.309, 4.81, 22.77], [6.748, 8.312, 22.707], [7.696, 7.524, 14.387], [1.376, 9.926, 18.7], [9.046, 1.355, 17.203], [9.554, 8.309, 22.768], [3.98, 3.06, 20.958], [7.949, 6.683, 16.829], [5.456, 10.059, 22.34], [8.119, 8.31, 21.237], [4.801, 3.028, 15.295], [2.329, 9.51, 17.066], [2.759, 8.341, 19.126], [3.98, 6.56, 20.956], [2.867, 4.81, 21.249], [1.454, 10.066, 20.763], [2.558, 4.846, 19.221], [8.923, 4.534, 15.015], [3.037, 6.555, 17.086], [10.126, 2.752, 11.273], [6.338, 5.16, 15.116], [4.155, 4.779, 16.082], [9.269, 1.765, 15.26], [-0.159, 1.597, 13.069], [-0.329, 9.716, 14.236], [4.314, 0.654, 14.936], [1.387, 5.448, 14.954], [3.405, 8.981, 14.986], [5.025, 10.197, 16.856], [2.087, 0.784, 14.972], [7.43, 2.99, 14.708]]}, "run_times": ["melt and quench of 2 cells with the learned potential PET-MAD, 64 runs (158 atoms): 2,570 to 5,644 s each on 4 vCPUs (AMD EPYC, Intel Xeon).", "r²SCAN relaxation, 128 runs (158 atoms): 248 to 4,506 s each on 16 vCPUs (AMD EPYC, Intel Xeon).", "HSE06 single point, 4 runs (158 atoms): 393 to 903 s each on 16 vCPUs (AMD EPYC, Intel Xeon)."]}